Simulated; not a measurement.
{"property": "migration barrier of a dopant or an impurity", "host": "Al2O3", "host_structure": "corundum", "guest": "Pt", "defect": "interstitial Pt", "charge": 0, "unpaired_electrons": 0, "choice_of_charge": "A rough first look in r²SCAN tried the charges +2, +1 and 0. This one was taken as the lowest of those over part of the gap. It needn't be the stable one at a given Fermi level.", "definition": "The highest point of the lowest path that was found on which the guest can travel without end in at least one direction, counted from the defect's lowest form (a form is a relaxed local minimum), at a fixed charge and spin. As for diffusion in equilibrium, the path needn't pass through that form, though a guest that starts there has to get out of it first. The guest may take a host atom's site while that atom stays beside it (within 3.3 Å for the lowest form, unless the path has a lower one, and about 4.7 Å on the way, or 0.3 Å more in the larger cell). It leaves out the energy to form the defect, and any trapping at others.", "method": "Plane-wave PAW DFT in our DFT code, on the host's r²SCAN lattice, with the supercell fixed and all atoms free. Forms were relaxed from many starts and joined by climbing-image elastic bands, in r²SCAN at 420 eV, in 80 sites with one mean-value k-point. The search then went on from its low forms and hops in 270 sites with the Γ point. In all it took 103 relaxations and 98 bands in r²SCAN. r²SCAN's barrier is from single points on the deciding structures, at 520 eV with one mean-value k-point. HSE06's adds to each of those the change from r²SCAN to HSE06 in the 80-site cell, where both relaxed the forms and the bands. HSE06 had no search of its own. The barrier has no spin polarisation. Single points at 420 eV, with the searches' k-points, then tested the lowest form and the highest saddle against r²SCAN's triplet and, if that lay under 2.5 eV above, against a start with opposite spins. Warnings about magnetism can come from those. There is no zero-point, thermal, spin–orbit or added dispersion term.", "known_errors": "Against measured barriers of interstitials, r²SCAN missed 13 in covalent semiconductors, mostly silicon, by 0.11 eV on average (at worst 0.75 too low); 5 of H, Li and He in TiO₂, SnO₂ and In₂O₃ by 0.42 eV on average (at worst 1.15 too low); and 10 loosely measured ones, most in nitrides, by 0.43 eV on average (at worst 1.15 too low). HSE06 did about as well. None was of a halogen or in HfO₂, ZrO₂ or Al₂O₃, and a measured barrier can include trapping or be along a harder direction. The search can miss a lower form or path. A second one, with other random starts and twice the effort, moved 3 of 97 barriers by over 0.1 eV. VASP, on the same structures, came within 0.02 eV of 18 r²SCAN barriers of closed-shell defects in hosts with a gap, on average, and 0.11 at worst.", "doubts": ["Some of these results are doubtful; see the notes after them."], "migration_barrier_eV": {"r2SCAN": 1.25, "HSE06": 1.21}, "r2SCAN_barrier_is_for_travel": "in all three dimensions", "directions": {"about": "These are r²SCAN's as relaxed, and those by extent count from form A. Directions and planes are in the conventional cell, and stand for their equivalents, which together may span more dimensions than one path does. All but the lowest had a lighter search, and so are upper bounds.", "r2SCAN_barriers_by_extent_of_travel_eV": {"in all three dimensions": 1.25}}, "path": {"about": "Structures and energies here are r²SCAN's as relaxed, before the final single points, and energies count from form A. A letter stands for all of a form's copies by symmetry, and a hop may be taken either way. Up to five of the lowest forms are listed, with those on the path. Other atoms than those named may lie well off their sites.", "forms": {"A": {"r2SCAN_energy_eV": 0.0, "is": "Pt between the sites. Nearest to the guest are 2 O at 1.91 to 1.97 Å, 2 Al at 2.20 to 2.39 Å and 1 O at 2.38 Å."}, "B": {"r2SCAN_energy_eV": 0.06, "is": "Pt between the sites. Nearest to the guest are 2 O at 1.95 to 2.04 Å, 3 Al at 2.24 to 2.37 Å and 1 O at 2.38 Å."}, "C": {"r2SCAN_energy_eV": 0.13, "is": "Pt between the sites. Nearest to the guest are 2 O at 1.98 to 2.02 Å, 2 Al at 2.14 to 2.34 Å and 1 O at 2.23 Å."}, "D": {"r2SCAN_energy_eV": 0.3, "is": "Pt between the sites. Nearest to the guest are 2 O at 1.90 to 1.96 Å and 2 Al at 2.28 to 2.34 Å."}, "E": {"r2SCAN_energy_eV": 0.56, "is": "Pt between the sites, with a displaced Al atom 2.5 Å from it. Nearest to the guest are 2 O at 1.93 to 1.96 Å, 2 Al at 2.21 to 2.35 Å and 1 O at 2.36 Å."}}, "hops": [{"hop": 1, "between": ["A", "A"], "largest_moves": "Pt by 1.0 Å", "r2SCAN_energies_along_it_eV": [0.0, 0.07, 0.14, 0.04, 0.0]}, {"hop": 2, "between": ["A", "D"], "largest_moves": "Al by 1.0 Å", "r2SCAN_energies_along_it_eV": [0.0, 0.12, 0.38, 0.35, 0.3]}, {"hop": 3, "between": ["E", "D"], "largest_moves": "Pt by 1.2 Å", "r2SCAN_energies_along_it_eV": [0.56, 0.77, 1.25, 0.71, 0.43, 0.3], "is_the_highest": true, "its_moments_or_occupations_change_on_the_way": true}, {"hop": 4, "between": ["E", "E"], "largest_moves": "Al by 1.0 Å, Al by 1.0 Å and Pt by 0.7 Å", "r2SCAN_energies_along_it_eV": [0.56, 0.65, 0.7, 0.65, 0.56]}], "a_sequence_of_hops_that_repeats": [1, 2, 3, 4, 3, 2], "at_the_highest_saddle": "Nearest to the guest are 1 O at 1.95 Å, 2 O at 2.18 Å and 2 Al at 2.29 to 2.40 Å."}, "r2SCAN_as_relaxed_by_sites_in_the_supercell_eV": {"80": 0.94, "270": 1.25, "80, for the larger cell's form and saddle": 0.93}, "structures": {"about": "The cells are the host's r²SCAN ones. The atoms are those within 4.5 Å of the guest, in Å from it, as r²SCAN relaxed them. The saddle needn't lie beside the lowest form.", "space_group": "R-3c (167)", "conventional_cell_ang": [[4.759, 0.0, 0.0], [-2.379, 4.121, 0.0], [0.0, 0.0, 12.995]], "supercell_ang": [[-7.138, -12.364, 0.0], [-7.138, 12.364, 0.0], [0.0, -8.242, -12.995]], "lowest_form": ["Pt 0.00 0.00 0.00", "O -0.76 -0.44 -1.70", "O 1.19 -0.37 1.53", "Al 0.39 -2.11 -0.49", "O -1.67 1.21 1.18", "Al -2.32 -0.45 0.36", "Al 0.14 1.13 2.13", "Al 0.18 1.08 -2.16", "O 1.94 0.96 -1.23", "O -1.44 -1.80 1.25", "Al 2.61 -0.34 0.24", "O -0.60 2.51 -1.14", "O 1.95 -1.70 -1.19", "O 1.06 2.42 1.11", "Al 0.08 -1.72 2.41", "O -2.96 0.88 -1.10", "Al -2.26 2.37 -0.24", "O 0.86 -3.02 1.03", "O -0.61 -0.21 3.29", "Al -2.29 -0.33 -2.52", "Al 2.54 2.41 -0.28", "O 0.96 -0.21 -3.40", "O -2.97 -1.63 -1.07", "O -0.64 -3.32 -1.15", "Al 2.57 -0.36 -2.48", "O 3.27 1.17 1.05", "Al 0.12 3.76 0.22", "O -1.33 1.07 -3.41", "O 1.60 1.14 3.38", "O 3.45 -1.76 1.05", "O -0.64 2.33 3.30", "O -1.53 3.68 1.06", "Al -2.30 2.42 2.42", "O -3.96 -0.48 1.10", "O 0.87 2.33 -3.33", "O -1.58 -1.88 -3.36", "O 1.77 -1.89 3.28", "O 4.02 -0.37 -1.11", "O 1.59 3.77 -1.10", "Al 2.53 2.42 2.40", "Al -2.29 -3.10 -1.98", "Al -2.30 -3.16 1.96", "Al 2.51 -3.11 1.92", "Al 0.13 -1.72 -4.13"], "highest_saddle": ["Pt 0.00 0.00 0.00", "O 0.07 -1.55 1.19", "O -0.14 2.09 0.60", "O -0.97 0.63 -1.85", "Al 0.85 0.54 2.06", "Al -1.67 -0.90 1.46", "Al 0.73 -2.37 -0.24", "Al 0.79 0.47 -2.33", "O 2.34 0.56 0.80", "O 1.57 -1.06 -1.78", "Al -1.71 1.96 -0.21", "O -2.68 0.56 0.60", "O -0.73 -2.31 -1.66", "O -0.90 0.37 2.81", "O 1.65 1.92 -1.68", "Al -1.71 -0.94 -2.45", "O -2.40 -2.39 0.59", "O 1.72 -0.85 2.86", "O 2.43 -2.38 0.54", "Al 3.03 1.82 -0.22", "Al 3.14 -0.89 1.44", "O -0.97 3.17 -1.64", "Al 0.71 3.34 1.43", "O 1.46 2.05 2.81", "O -3.32 -0.98 -1.59", "O -0.09 -0.80 -3.72", "Al 0.79 -2.32 -2.94", "O -0.23 -3.80 0.50", "O -1.08 -2.27 2.97", "Al -1.73 1.89 -2.95", "O -3.13 1.89 -1.60", "Al -1.66 -3.65 -0.75", "Al -4.05 0.51 -0.73", "Al 3.22 -0.92 -2.45", "O 2.37 3.38 0.56", "O 1.47 -3.55 -1.61", "Al 0.70 3.32 -2.42", "O 0.03 1.90 -3.73", "O 3.82 0.61 -1.61", "Al 0.69 -2.24 3.54", "O -2.44 3.43 0.57", "O -3.13 -0.86 2.75", "O 2.25 0.45 -3.71", "Al -1.65 1.88 3.58", "O -0.75 3.31 2.80", "Al -1.66 -3.64 1.91"]}, "notes_on_the_results": {"doubts": ["r²SCAN's barrier changed by +0.32 eV from the smaller supercell to the larger, so it may not be converged in the cell's size."]}, "warnings_in_any_run_including_those_set_aside": {"cutoff_below_recommended": "The cutoff of 420 eV is below the recommended 500 eV.", "changed_orbitals": "An atom's p, d or f electrons moved to other orbitals or atoms between two SCF runs.", "neb_electronic_states": "The barrier may be based on energies from two different electronic states.", "neb_end_point": "The last end point is at least 0.129 eV higher than another geometry on the same side of the energy maximum, so the barrier from this end point is underestimated."}, "run_times": ["a first look at one charge, with several r²SCAN relaxations side by side, in our DFT code (81 atoms): 154 s on 16 vCPUs (AMD EPYC).", "a stretch of the search, which is many r²SCAN relaxations and elastic bands, in our DFT code, 2 runs (81 to 271 atoms): 3,790 to 4,024 s each on 16 vCPUs (AMD EPYC).", "r²SCAN single point, in our DFT code, 2 runs (81 atoms): 11 to 12 s each on 16 vCPUs (AMD EPYC).", "r²SCAN single point, at the higher cutoff and on the finer mesh, in our DFT code, 4 runs (271 atoms): 43 to 54 s each on 16 vCPUs (AMD EPYC).", "relaxations in r²SCAN and then in HSE06, in our DFT code, 3 runs (81 atoms): 54 to 81 s each on 16 vCPUs (AMD EPYC, Intel Xeon).", "elastic bands in r²SCAN and then in HSE06, with their ends' relaxations, in our DFT code (81 atoms): 239 s on 16 vCPUs (AMD EPYC).", "HSE06 single point, in our DFT code (81 atoms): 32 s on 16 vCPUs (AMD EPYC).", "r²SCAN single points that test a closed shell against spin-polarised states, in our DFT code, 3 runs (81 to 271 atoms): 33 to 111 s each on 16 vCPUs (AMD EPYC)."]}